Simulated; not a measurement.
{"kind": "the pinning of a ferroelectric domain wall by a point defect", "material": "HfO₂", "phase": "the polar orthorhombic phase (Pca2₁), with its long axis a, its polar and spacer layers of oxygen stacked along b, and its polar axis c. Its non-polar parent is taken as the cubic fluorite", "condition": "a bulk crystal strained across its polar axis, by +1% in both directions, with c relaxed, as in a film", "wall": "180° wall on (010), with the tetragonal pattern reversed and the polar layers in register, which is locally Pbca", "domains": "B is A under the operation (a,b,−c) about a cation's site of the cubic fluorite. The tetragonal pattern is the oxygen columns' alternating shift along a.", "route": "As the wall moves, the threefold oxygens pass through the cations' plane, into the next tetrahedron along c. A layer that is half switched shears towards the monoclinic phase, and isn't counted as a form of this wall.", "defect": "N in place of O, with a charge of −1", "site": "at (0.25, 0.25, 0.25) of the non-polar parent's cell. The oxygen's site has 4 cation neighbours in A and 4 in B", "method": "Plane-wave PAW DFT at 0 K, with no applied field and no zero-point energy, in our DFT code, whose builds are named with the runs below. The main method is r²SCAN+rVV10, on whose forces the structures were relaxed. The periodic cell has 168 sites and two walls, and is 35 Å long. Its vectors are held at the clean cell's, midway through a step. The defect repeats every 7.3 Å along the wall, one to 53 Å², and every energy is for that area. A uniform background balances its charge, with no correction. Its images make a charged sheet, whose field can attract a wall that is more polarisable than a domain. One wall was put at 4 places, 5.1 Å apart. At each, the defect began on its own site, wherever the switching had carried that, and its diffusion wasn't searched. Deep in a domain the defect lies 10.1 Å or more from either wall. Each time DFT relaxed it, the learned potential PET-MAD then relaxed 11 shaken copies, and DFT tried the lowest other forms that it found, and those from the wall's other places, if any. PET-MAD also relaxed up to 12 starts each time with one nearby oxygen moved by about 1 Å. DFT tried up to three low forms from those, and any like forms from the other places, short of a hop, which lowered none of the structures. A wall's stated distance leaves out any slide or lean of under a fifth of a step. At its lowest place, the host's moves and any empty site count from a clean cell whose wall lies only about there, which can shift them by 0.1 Å or more. A climbing elastic band joins each place to the next. It began on the clean wall's path, and on another too where PET-MAD found a lower one from other orders of the moving rows. The values in r²SCAN, PBEsol, LDA and HSE06 are single points on the main method's structures, stretched to each one's own lattice, which tend to agree better than separate relaxations would. Our DFT code's energies are on a shifted 2×2×1 k-mesh, at a cutoff of 540 eV (510 in HSE06). Its search for lower electronic states was on for each of those points, which were closed shells, without spin.", "numerical_checks": "For 55 cases in AlN, GaN and ZnO, a cell of 1.5 or 2 times the area, with longer columns, changed 54 bindings by 0.012 eV on average (7% of their mean size, and 0.15 eV at most, though some under 0.04 eV rose by half or more), and one by 0.22 eV, or 46% (GaN's N vacancy with a charge of +3, which took another form in the wider cell). But the barrier through the defect, less the clean wall's, fell in 46 of the 47 that have one, on average by about 100% of its mean size, and in nine enough to change its sign. For three defects in PbTiO₃, at 2.25 times the area, those two changes were 27% and 87%. For six at HfO₂'s Pbca wall, at twice the area, they were 7% and 104%, and for a charged vacancy the second changed sign. At another of HfO₂'s (010) walls three bindings fell by 8 to 38%, most for a charged vacancy that had held the wall partway through a step. So barriers, and such bindings, hold only for the cell that is named. Other walls of fluorites, and the niobates, hadn't been compared so. In 16 cases VASP's bindings on the same structures differed by 4% on average. Three times as many shaken copies changed none of 15 defects in AlN, HfO₂ and PbTiO₃ by over 1 meV, but shakes can miss a lower form altogether. Only fluorites can have had such starts, and the method says if they did. ", "series": ["The 180° wall on (010), with the tetragonal pattern reversed and the polar layers in register, which is locally Pbca, moving so that the threefold oxygens pass through the cations' plane, into the next tetrahedron along c, in HfO₂, a bulk crystal strained across its polar axis, by +1% in both directions, with c relaxed, as in a film, with a defect at (0.25, 0.25, 0.25) of the non-polar parent's cell, in a supercell of 168 sites, changing the defect", "The 180° wall on (010), with the tetragonal pattern reversed and the polar layers in register, which is locally Pbca, moving so that the threefold oxygens pass through the cations' plane, into the next tetrahedron along c, in HfO₂, with N in place of O, with a charge of −1, at (0.25, 0.25, 0.25) of the non-polar parent's cell, changing the biaxial strain"], "lab_check": "No measured wall energy, barrier or binding energy was found for HfO₂ or ZrO₂, so these values are unchecked. Of the first twelve 180° walls calculated in Hf₀.₅Zr₀.₅O₂, the main method's lowest is the one that is locally Pbca, which is the one that has been imaged (PMC8814215). That is a weak test, since earlier calculations agree. A preprint's line scans find more La at two of HfO₂'s walls than in the domains (arXiv:2603.15041), and our mark, set beforehand, was that La paired with a vacancy binds by over 0.05 eV at more than half of the walls. It does so at four of the six that were calculated, one of them by only 0.07 eV, and the other two give no binding, since the vacancy hops. That too is weak, as it tests only a sign, and our rule for telling a hop was settled after those runs.", "frame": "The wall lies in the xy plane, with the domain A above it and B below, and a step moves it upwards, so that B grows. From the non-polar parent, A's cations are shifted against its anions towards +x, and B's towards −x, and at a 90° wall both towards +z as well. A row is a line of atoms along x.", "meanings": "The binding energy is how far the lowest of the wall's places lies below the defect deep in the domain that it prefers. It's about zero or negative for a defect that repels the wall. It's counted from the named site, and another may be far lower even in a domain. The highest climb is the largest rise from any place to a later one as the wall passes, where steps beyond those calculated are taken to have the clean barrier.", "binding_energy_eV": {"r²SCAN+rVV10": 0.016, "r²SCAN": 0.029, "PBEsol": 0.018, "LDA": 0.008, "HSE06": 0.038}, "energy_deep_in_B_less_that_deep_in_A_eV": {"r²SCAN+rVV10": 0.0, "r²SCAN": 0.0, "PBEsol": 0.0, "LDA": 0.0, "HSE06": 0.0}, "clean_wall's_barrier_eV": {"r²SCAN+rVV10": 0.86, "r²SCAN": 0.898, "PBEsol": 0.836, "LDA": 0.855, "HSE06": 0.973}, "barrier_of_the_step_through_the_defect_upwards_and_downwards_eV": {"r²SCAN+rVV10": [0.891, 0.885], "r²SCAN": [0.938, 0.919], "PBEsol": [0.871, 0.863], "LDA": [0.884, 0.886], "HSE06": [1.016, 0.99]}, "highest_climb_to_pass_the_defect_upwards_and_downwards_eV": {"r²SCAN+rVV10": [0.953, 0.964], "r²SCAN": [0.989, 1.01], "PBEsol": [0.925, 0.936], "LDA": [0.947, 0.952], "HSE06": [1.063, 1.091]}, "agreement": "The methods agree on the sign of the defect's binding energy to the wall, and span 79% of the largest value. The methods agree on the sign of the barrier of the step through the defect, as the mean of its two directions, less the clean wall's, and span 10% of the largest value. The methods agree on the sign of the highest climb to pass the defect, in the harder direction, less the clean wall's barrier, and span 19% of the largest value.", "as_the_wall_passes": {"states": ["defect deep in A", "wall 5.1 Å below the defect", "top of band 1", "wall 0.0 Å below the defect", "top of band 2", "wall 5.1 Å above the defect", "top of band 3", "wall 10.1 Å above the defect", "defect deep in B"], "energies_eV": {"r²SCAN+rVV10": [0.0, -0.006, 0.947, -0.016, 0.875, -0.01, 0.878, 0.0, 0.0], "r²SCAN": [0.0, -0.009, 0.98, -0.03, 0.908, -0.011, 0.917, 0.0, 0.0], "PBEsol": [0.0, -0.007, 0.918, -0.018, 0.853, -0.01, 0.856, 0.0, 0.0], "LDA": [0.0, -0.004, 0.944, -0.006, 0.878, -0.008, 0.875, 0.0, 0.0], "HSE06": [0.0, -0.01, 1.053, -0.038, 0.978, -0.012, 0.994, 0.0, 0.0]}}, "in_r²SCAN+rVV10": {"clean_wall_energy_mJ_per_m2": -17, "single_domain": {"lattice_Å": {"a": 5.284, "b": 5.068, "c": 5.013}, "tensile_stress_GPa": {"a": 4.7, "b": 4.8, "c": 0.0}, "change_of_polarisation_as_the_wall_passes_by_Berry_phases_µC_per_cm2": 138.1}, "deep_in_A": {"N in place of O": {"distances_to_the_nearest_counter_ions_Å": [2.09, 2.1, 2.16, 2.17], "Bader_charge": -1.74}, "furthest_move_of_a_host_atom": "O, by 0.08 Å"}, "deep_in_B": {"N in place of O": {"distances_to_the_nearest_counter_ions_Å": [2.09, 2.1, 2.16, 2.17], "Bader_charge": -1.74}, "furthest_move_of_a_host_atom": "O, by 0.08 Å"}, "at_the_lowest_of_the_wall's_places": {"N in place of O": {"distances_to_the_nearest_counter_ions_Å": [2.11, 2.11, 2.14, 2.15], "Bader_charge": -1.73}, "furthest_move_of_a_host_atom": "Hf, by 0.08 Å"}}, "from_the_last_filled_level_to_the_first_empty_one_on_the_k-mesh_deep_in_A_deep_in_B_and_at_the_lowest_place_eV": {"about": "The charged sheet bends the bands across this cell, which can narrow these by 1 eV or more, and in a squat cell its images can widen them. So they're neither the crystal's gap nor a lone defect's level.", "r²SCAN+rVV10": [3.93, 3.93, 3.92], "HSE06": [4.89, 4.89, 4.89], "with_the_walls_and_no_defect": {"r²SCAN+rVV10": 5.08, "HSE06": 6.22}}, "structure_in_r²SCAN+rVV10": {"about": "The atoms within 3.9 Å of the defect at the lowest of the wall's places, in Å from it.", "atoms": ["N 0.000 0.000 0.000", "Hf -1.264 1.422 0.918", "Hf 1.240 1.065 -1.337", "Hf 1.199 -1.516 0.912", "Hf -1.222 -1.157 -1.331", "O -2.549 -0.105 -0.001", "O 2.551 -0.114 0.007", "O 0.599 -0.684 -2.419", "O -0.019 2.578 -0.444", "O -0.028 -2.778 -0.442", "O -0.673 0.593 2.728", "O -0.641 -2.076 1.952", "O -1.929 0.573 -2.382", "O 1.880 1.943 1.943", "O 1.853 -0.702 2.694", "O 2.479 -2.642 -0.456", "O 2.490 2.647 -0.408", "O -2.523 -2.636 -0.408", "O -2.534 2.641 -0.456", "O 0.601 1.946 -3.117", "O -0.617 3.210 1.942"]}, "run_times": ["r²SCAN+rVV10 relaxation of the unit cell in our DFT code, with starts or steps proposed by the learned potential PET-MAD, and its Berry phases, 2 runs (12 atoms): 72 to 73 s each on 8 vCPUs (AMD EPYC).", "r²SCAN+rVV10 relaxations and elastic bands of a clean wall in our DFT code, with starts or steps proposed by the learned potential PET-MAD and a rough term for long-range fields (84 atoms): 1,926 s on 16 vCPUs (AMD EPYC).", "r²SCAN+rVV10 single points in our DFT code, with a search for lower electronic states, 3 runs (84 to 168 atoms): 652 to 1,862 s each on 16 vCPUs (AMD EPYC, Intel Xeon).", "r²SCAN+rVV10 relaxations and elastic bands of the clean wall in the defect's cell, in our DFT code, with starts or steps proposed by the learned potential PET-MAD (168 atoms): 4,374 s on 16 vCPUs (Intel Xeon).", "r²SCAN+rVV10 relaxations of the defect with the wall at one place, in our DFT code, with starts or steps proposed by the learned potential PET-MAD, 6 runs (168 atoms): 166 to 361 s each on 16 vCPUs (AMD EPYC, Intel Xeon).", "r²SCAN+rVV10 relaxations in our DFT code, where the defect's forms at the wall's places differed, from each other's: 7 s on 16 vCPUs (AMD EPYC).", "a search by the learned potential PET-MAD for forms of the defect with one anion moved far, and r²SCAN+rVV10 relaxations in our DFT code of any low ones, 6 runs: 68 to 153 s each on 16 vCPUs (AMD EPYC, Intel Xeon).", "r²SCAN+rVV10 elastic bands of one step of the wall, in our DFT code, with starts or steps proposed by the learned potential PET-MAD, 3 runs (168 atoms): 1,516 to 3,292 s each on 16 vCPUs (Intel Xeon).", "r²SCAN relaxation of the unit cell in our DFT code, with starts or steps proposed by the learned potential PET-MAD, and its Berry phases, 2 runs (12 atoms): 61 to 86 s each on 8 vCPUs (AMD EPYC).", "r²SCAN single points in our DFT code, with a search for lower electronic states, 2 runs (168 atoms): 1,174 to 1,547 s each on 16 vCPUs (AMD EPYC, Intel Xeon).", "PBEsol relaxation of the unit cell in our DFT code, with starts or steps proposed by the learned potential PET-MAD, and its Berry phases, 2 runs (12 atoms): 63 to 69 s each on 8 vCPUs (AMD EPYC).", "PBEsol single points in our DFT code, with a search for lower electronic states, 2 runs (168 atoms): 257 to 757 s each on 16 vCPUs (Intel Xeon).", "LDA relaxation of the unit cell in our DFT code, with starts or steps proposed by the learned potential PET-MAD, and its Berry phases, 2 runs (12 atoms): 55 to 124 s each on 8 vCPUs (AMD EPYC).", "LDA single points in our DFT code, with a search for lower electronic states, 2 runs (168 atoms): 244 to 387 s each on 16 vCPUs (AMD EPYC).", "HSE06 relaxation of the unit cell in our DFT code, with starts or steps proposed by the learned potential PET-MAD, 2 runs (12 atoms): 63 to 126 s each on 8 vCPUs (AMD EPYC).", "HSE06 single points in our DFT code, with a search for lower electronic states (168 atoms): 9,903 s on 16 vCPUs (Intel Xeon).", "HSE06 single points in our DFT code, with a search for lower electronic states (168 atoms): 206 s on one H100."]}